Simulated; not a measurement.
{"formula": "Na4Ba3P4", "space_group": "Immm", "property": "relaxed structure and formation energy", "method": {"name": "r²SCAN+rVV10", "program": "dft", "known_error": "On compounds with a large volume per atom in our tests, it missed measured formation enthalpies by 0.06 eV per atom and volumes by 1.7% on average. Its competing phases and elements may have used any of our builds. Put on one zero, their energies agreed within 0.13 meV per atom in nine of ten, but about one magnetic run in fifty ended in another state."}, "notes": ["A learned potential took the relaxation's first steps, and DFT finished it. No distortion of lower symmetry was looked for, except any that an order of spins or orbitals brings, so the crystal may be unstable against one.", "The hull is built from a list of measured and predicted phases of these elements, in the same method. Most of those were relaxed by a learned potential and then loosely by DFT, which in a few left the potential's cell as it was.", "A label such as Ba1 counts that element's sites, in the structure's order.", "The formation energy is relative to bcc Na, bcc Ba and black P (measured enthalpies usually start from red P or else from white P, which lies higher).", "Our list of phases has no other structure of this formula, so none was compared."], "caution": "Some of these results are doubtful; see the notes after them.", "values": {"formation_energy_eV_per_atom": -0.909, "energy_above_hull_meV_per_atom": 0, "cohesive_energy_eV_per_atom": 3.22, "band_gap_eV": 0.5, "gap_is_direct": false, "least_direct_gap_eV": 0.62, "density_g_per_cm3": 3.69, "volume_Å3_per_atom": 25.69, "magnetic_order": "none", "dimensions_of_bonding": 3, "is_polar": false, "nearest_neighbours_Å": {"P–P": 2.27, "Na–P": 2.88, "Ba–P": 3.29}, "neighbours": {"Na": "4 P (2 at 2.88, 1 at 2.89 and 1 at 2.98 Å) and 1 Na at 2.98 Å [NaP₄ tetrahedron, angles 106 to 114°]", "Ba1": "6 P (2 at 3.29 and 4 at 3.52 Å) [BaP₆ octahedron, angles 86 to 94°]", "Ba2": "8 P (4 at 3.34, 2 at 3.56 and 2 at 3.92 Å) and 6 Na (4 at 3.36 and 2 at 3.47 Å)", "P1": "1 P at 2.27 Å, 2 Na at 2.98 Å and 6 Ba (4 at 3.34 and 2 at 3.52 Å)", "P2": "6 Na (4 at 2.88 and 2 at 2.89 Å) and 5 Ba (1 at 3.29, 2 at 3.56 and 2 at 3.92 Å)"}, "lowest_mixture_of_other_formulas": [{"formula": "NaBaP", "space_group": "P-62m", "share_of_atoms": 0.77, "formation_energy_eV_per_atom": -0.991, "structure_is_from": "the Materials Project"}, {"formula": "Na5P4", "space_group": "C2/m", "share_of_atoms": 0.193, "formation_energy_eV_per_atom": -0.507, "structure_is_by_analogy": true}, {"formula": "Ba3P4", "space_group": "Fdd2", "share_of_atoms": 0.037, "formation_energy_eV_per_atom": -1.186, "structure_is_from": "the Materials Project"}], "energy_above_that_mixture_meV_per_atom": -4}, "structure": {"cell": {"a": 4.813, "b": 7.409, "c": 15.85}, "sites": [["Na", "8l", 0, 0.2987, 0.3246], ["Ba", "2a", 0, 0, 0], ["Ba", "4j", 0.5, 0, 0.373], ["P", "4h", 0, 0.1534, 0.5], ["P", "4i", 0, 0, 0.2077]], "relaxed_in": "r²SCAN+rVV10", "before_relaxation": {"source": "a calculated one from the Open Quantum Materials Database", "space_group": "Immm", "cell": {"a": 4.843, "b": 7.455, "c": 15.941}, "sites": [["Na", "8l", 0, 0.2993, 0.3249], ["Ba", "2a", 0, 0, 0], ["Ba", "4j", 0.5, 0, 0.3733], ["P", "4h", 0, 0.1533, 0.5], ["P", "4i", 0, 0, 0.2076]]}}, "notes_on_the_results": {"notes": ["With a gap as narrow as this crystal's, r²SCAN+rVV10 can put the wrong valley lowest, as it does in Ge.", "Through its 4 P, Na shares faces with 3 Ba, edges with 3 Na and 2 Ba, and corners with 10 Na (Na–P–Na 100 to 160°) and 8 Ba. Through its 6 P, Ba1 shares faces with 4 Ba, edges with 8 Na and 2 Ba, and corners with 4 Na and 12 Ba (Ba–P–Ba 137 to 138°). Through its 8 P, Ba2 shares faces with 6 Na and 5 Ba, edges with 6 Ba, and corners with 14 Na and 8 Ba.", "The relaxed crystal is itself among the listed phases, one from OQMD.", "No moments survive from a start with parallel spins.", "The band gap is indirect, from the zone-boundary point k = (0, 0, 1) to the zone-boundary point k = (0, 0.5, 0.5). The least direct gap lies at a point near k = (0, 0.47, 0). Here k is in the reciprocal axes of the conventional cell.", "In r²SCAN+rVV10, a gap as narrow as this crystal's is often half the real one, or less."]}, "run_times": {"relaxation_and_ground_state": ["The learned potential PET-MAD, first guess at the structure, which DFT may not use (11 atoms): 8 s on 4 vCPUs (AMD EPYC).", "r²SCAN+rVV10 single point (11 atoms, 45 k-points, spin-polarised): 12 s on 4 vCPUs (Intel Xeon 6975P-C).", "r²SCAN+rVV10 single point (11 atoms, 135 k-points): 3 s on 16 vCPUs (AMD EPYC).", "r²SCAN+rVV10 relaxation (11 atoms, 64 k-points, 6 steps): 18 s on 4 vCPUs (Intel Xeon Platinum 8488C).", "r²SCAN+rVV10 single point with band energies (11 atoms, 96 k-points, bands at 79 k-points): 6 s on 16 vCPUs (AMD EPYC).", "r²SCAN+rVV10 single point with band energies (11 atoms, 96 k-points, bands at 16 k-points): 7 s on 4 vCPUs (Intel Xeon 6975P-C).", "Together these used 5.4 vCPU-minutes."]}}